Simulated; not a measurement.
{"formula": "CaTiF5", "space_group": "C2/c", "property": "electronic permittivity and Born charges", "method": {"name": "HSE06 perturbation theory, with the ions held, on the structure from r²SCAN+U (U = 1.4 eV on Ti), in its magnetic order", "program": "dft", "known_error": "In our tests of HSE06 on 15 magnetic insulators, beside four in which it gave no value or didn't finish, the electronic permittivity was typically 6% from the measured one, and no crystal's mean error was much over 10%, except in two compounds of Eu, whose values were 20 and 51% too high."}, "notes": ["The indices and the reflectance, at normal incidence, hold well below the gap and above the vibrations, and the polarisability is by Clausius and Mossotti's relation. A single permittivity is a mean over directions, and the single index and the reflectance follow from the mean electronic permittivity. The principal indices are listed lowest first, and the birefringence is their spread.", "Tensors have x along a and y in the plane of a and b, and a Born tensor is that of the atom at its site's listed position, with a row for each direction of the field. An element's sites are numbered in the structure's order.", "The structure's stability wasn't tested in HSE06.", "The remaining notes are on the crystal's structure and ground state.", "In our tests on five chlorides and bromides, the gap in r²SCAN with a U was up to 1.5 eV too narrow. We have tested no fluoride, whose gap may be several eV too narrow.", "r²SCAN+U can choose the wrong magnetic order, or give one to a crystal that really has none.", "A U can give moments to a compound with one d electron that really has none, as it does the metal SrVO₃, and VO₂, whose ions really pair."], "caution": "The crystal's structure or ground state is in some doubt; see the notes after the results.", "values": {"electronic_permittivity": 2.09, "refractive_index": 1.44, "principal_refractive_indices": [1.433, 1.441, 1.459], "birefringence": 0.025, "reflectance_below_the_gap": 0.033, "electronic_polarisability_Å3_per_formula_unit": 6.64, "electronic_permittivity_tensor": [[2.11, 0, 0.03], [0, 2.08, 0], [0.03, 0, 2.07]], "born_charges_e": [{"site": "Ca", "mean": 2.46, "tensor": [[2.54, 0, 0.07], [0, 2.46, 0], [0.09, 0, 2.39]]}, {"site": "Ti", "mean": 3.41, "tensor": [[3.68, -0.24, 0.3], [-0.16, 3.28, 0.17], [0.29, 0.27, 3.26]]}, {"site": "F1", "mean": -1.16, "tensor": [[-0.84, 0, 0.54], [0, -0.89, 0], [0.53, 0, -1.75]]}, {"site": "F2", "mean": -1.16, "tensor": [[-0.76, -0.12, 0.14], [-0.08, -1.74, 0.14], [0.14, 0.18, -0.99]]}, {"site": "F3", "mean": -1.19, "tensor": [[-1.93, -0.12, -0.6], [-0.09, -0.68, -0.02], [-0.6, -0.03, -0.96]]}]}, "structure": {"cell": {"a": 9.088, "b": 6.613, "c": 7.679, "beta": 114.88}, "sites": [["Ca", "4e", 0, 0.4579, 0.25], ["Ti", "4a", 0, 0, 0], ["F", "4e", 0, 0.0966, 0.25], ["F", "8f", 0.0115, 0.3013, 0.9688], ["F", "8f", 0.2295, 0.021, 0.6191]], "relaxed_in": "r²SCAN+U (U = 1.4 eV on Ti)", "starting_structure": "a measured one from the Crystallography Open Database"}, "ground_state": {"method": "r²SCAN+U", "program": "dft", "energy_above_hull_meV_per_atom": 0, "magnetic_order": "ferromagnetic", "kind_of_order_is_decided_in_this_method": false}, "notes_on_the_results": {"notes": ["The remaining notes are on the crystal's structure and ground state.", "The magnetic order is undecided, since the lowest states are too close to rank with confidence."]}, "run_times": {"this_property": ["HSE06 single point (14 atoms, 30 k-points, spin-polarised): 2.1 min on 16 vCPUs (AMD EPYC).", "HSE06 DFPT permittivity and Born charges with their ground state (14 atoms, 30 k-points, spin-polarised): 12 min on 32 vCPUs (AMD EPYC).", "Together these used 6.8 vCPU-hours."]}}